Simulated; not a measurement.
{"formula": "BaP2", "space_group": "C2/m", "property": "refractive index and optical absorption", "method": {"name": "r²SCAN+rVV10 by independent particles, moved to HSE06's gap, without excitons, local fields, phonons or spin–orbit coupling", "program": "dft", "known_error": "In our tests on 54 crystals with direct gaps over 1.2 eV, it missed the refractive index measured below the gap by 3% on average, while Abbe numbers were about a quarter too high, and absorption near the edge was often only half the measured."}, "notes": ["Coordinates of k are in the reciprocal axes of the conventional cell."], "caution": "Some of these results are doubtful; see the notes after them.", "structure": {"cell": {"a": 10.411, "b": 4.783, "c": 9.124, "beta": 122.73}, "sites": [["Ba", "4i", 0.2354, 0, 0.2567], ["P", "4i", 0.4243, 0, 0.6689], ["P", "4i", 0.434, 0, 0.059]], "relaxed_in": "r²SCAN+rVV10", "starting_structure": "a calculated one from the Alexandria database"}, "values": {"refractive_index_at_long_wavelengths": 3.39, "electronic_permittivity": 12.6, "refractive_index_at_589_nm": 2.13, "refractive_index_at_589_nm_by_polarisation": {"at 11° from c": 1.42, "along b": 2.41, "at 22° from a": 2.55}, "birefringence_at_long_wavelengths": 2.415, "birefringence_at_589_nm": 1.125, "abbe_number": null, "onset_of_direct_absorption_at_1_per_μm_eV": 0.58, "onset_above_band_gap_eV": 0.2, "onset_of_direct_absorption_at_10_per_μm_eV": 1.22, "direct_absorption_at_589_nm_per_μm": 17, "efficiency_of_an_ideal_solar_cell_0.5_μm_thick_by_direct_absorption_percent": 8.2}, "ground_state": {"method": "r²SCAN+rVV10", "program": "dft", "energy_above_hull_meV_per_atom": 134, "magnetic_order": "none"}, "notes_on_the_results": {"notes": ["Every transition is moved up by 0.33 eV, which makes the least direct gap 0.58 eV, as in HSE06. The band gap in HSE06 is 0.38 eV, and without phonons nothing is absorbed between the two.", "The transition across r²SCAN+rVV10's least direct gap, at a point near k = (0.07, 0.48, −0.49), is weak: its Kane energy 2|p|²/m is 0.53 eV, as a mean over polarisations. The first transition at that point whose mean Kane energy is 1 eV or more lies 2.22 eV higher.", "Some polarisation reaches 1 per μm at 0.58 eV, and at 0.71 eV all of them do, a spread of 0.13 eV. The first polarisation lies along c and the last along b, 90° apart.", "Up to 8 eV, the mean ε₂, smoothed by 0.1 eV, has peaks of 9.0 at 0.7 eV, 10 at 1.5 eV, 8.8 at 5.4 eV and 6.5 at 7.5 eV.", "Light of 589 nm lies above the direct gap, so the index there is the real part of a complex one, which we haven't tested and which can change fast with the wavelength. The mean index rises by 0.3347 from 656 to 486 nm, for an Abbe number of 3.4, which doesn't count, since the crystal absorbs at or near those wavelengths.", "The mean indices, the absorption, its onsets and the efficiency are from n and k averaged over the three principal polarisations, whose permittivities are the eigenvalues of the complex tensor. The electronic permittivity is the mean of those eigenvalues in the static limit, and so needn't be the mean index squared. At 589 nm the three polarisations have indices of 1.42, 2.41 and 2.55, and coefficients 4πk/λ of 35, 4.7 and 13 per μm. The onsets that are given for single polarisations are for linear ones, which needn't be these. Where the polarisations differ much, a real film or powder can be far from their mean, depending on its grains' size and orientation. Strong transitions at lower photon energies push at least one polarisation's ε₁ near or below zero there. Local fields and those transitions' lifetimes would move and weaken that resonance, so the values at this wavelength are only rough.", "Sunlight (AM1.5G) offers 67.1 mA/cm² above the band gap of 0.38 eV, of which a film 500 nm thick on a mirror, with no reflection at its front, absorbs 63.2 by direct transitions. With only the radiative loss of a perfect absorber with that gap, a film's efficiency would be 8.2%. That is as uncertain as the absorption near the edge.", "The shift exceeds the gap that it corrects, so the strength of the absorption near the edge is uncertain. Local fields, which are strong in a molecule or a molecular ion, would lower the index most along its bonds, and can halve the birefringence.", "The onsets share the error of HSE06's gap. In our tests on 27 semiconductors to which it gave under 1 eV, HSE06 missed the measured gap by 0.2 eV on average.", "The remaining notes are on the crystal's structure and ground state.", "The crystal lies 134 meV per atom above another structure of this formula, one from the Materials Project in space group P2_1/c.", "In r²SCAN+rVV10, a gap as narrow as this crystal's is often half the real one, or less."]}, "run_times": {"this_property": ["HSE06 single point with band energies, 3 runs (6 atoms, 81 k-points): from 11 s (bands at 5 k-points) to 19 s (bands at 16 k-points) on 16 vCPUs (Intel Xeon), summing to 46 s.", "r²SCAN+rVV10 single point with independent-particle optics (6 atoms, 192 k-points, 64 bands, k·p interpolation between the k-points): 52 s on 4 vCPUs (Intel Xeon).", "r²SCAN+rVV10 single point with independent-particle optics (6 atoms, 192 k-points, 1 k-point for the optics, 19 empty bands): 32 s on 4 vCPUs (Intel Xeon).", "Together these used 18 vCPU-minutes."]}}